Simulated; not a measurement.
{"what": "The passage of one Cs atom through monolayer 1H-NbS₂ with two S vacancies, one in each face and as close as they can be.", "series": ["Metals through monolayer 1H-NbS₂ with two S vacancies, one in each face and as close as they can be (the metal changes)", "Cs through openings in monolayer 1H-NbS₂ (the opening changes)", "Cs through sheets with two chalcogen vacancies, one in each face and as close as they can be (the sheet changes)"], "method": "Plane-wave PAW DFT in our DFT code, with a smooth cutoff about 330 eV, Gaussian smearing of 0.1 eV, a dipole correction and a search for lower electronic states at each minimum and top. Structures, and every value that names no other method, are from rev-vdW-DF2 on a shifted 2×2 k-mesh, at its own lattice constant. The values of r²SCAN+rVV10, RPBE are single points at those structures, and not their own minima or saddles. RPBE has no dispersion. In our tests r²SCAN+rVV10 made cells of this sheet magnetic with no guest, which is probably false and makes that method's values noisy. Each value under energies includes the change that rev-vdW-DF2 gave on a shifted 4×4 k-mesh. The periodic cell is neutral, with one guest, and the sheet free-standing, with no substrate, metal film or field. Energies are static, with no zero-point or thermal terms, and with collinear spin and no spin–orbit coupling.", "search": "The learned potential PET-MAD-S 1.6 proposed the structures: it dropped the atom on up to ten spots of each face (or of one, where they're alike) and put it at 16 random places in the sheet, all within 2.5 Å of the defect's middle, and relaxed 15 ways through, of which 3 had their minima relaxed in DFT. The minima and tops given here were then relaxed in rev-vdW-DF2, with every atom free and the cell fixed, the tops by a climbing elastic band. The atom was also dropped into the widest channel in rev-vdW-DF2 itself. The path is the lowest over all those hops, which may be joined through copies by symmetry. Hops that looked far lower than the highest weren't climbed. No path was tried on which the atom stays behind in place of one of the sheet's, so a lower route may exist.", "lab_check": "The barriers are unchecked, as we found no measured one for a metal's passage through a known opening. Against related measurements, mostly on supported sheets or bulk crystals, r²SCAN+rVV10 missed two of our marks. Taking a top under the free atom's energy plus 0.3 eV as passable, it gave 4 of 5 reported outcomes (3 of them inferred with DFT's help), but not the only one that was blocked, Au at bilayer silica. For K on graphene it gave a binding 46% (0.46 eV) stronger, and a height just over 7% lower, than those on graphite, against marks of 25% and 7%. It met our marks on 6 bond lengths in graphene's holes (1.2% off on average; 4 are EXAFS fits of N-doped carbon powders) and on adatoms' sites and magnetism (5 of 6 right, but not Co's site).", "known_errors": "The search can miss a lower path or minimum. A second one, with other random starts and twice the effort, moved 5 of 58 random cases' barriers by over 0.1 eV: one down by 0.4 eV (53%), and four up by 8 to 14%. Another learned potential led DFT to a barrier over 0.1 eV lower in 2 of 27 (by 4 to 5%), and to such a deeper minimum in 1 of 28 (by 7% of its binding). Cells about twice as large moved 10 barriers by 0.05 eV on average (1.5% of their mean, but 45% of the smallest), and their binding energies by up to 7%, though the cases that depend most on the k-mesh weren't among them. In 4 cases VASP, on the same structures, differed by up to 0.02 eV in the barrier (at most 8%) and up to 0.13 eV in the binding energy (29% of that one).", "definitions": "A minimum counts if the guest has pulled none of the sheet's atoms from its place and lies within 3.3 Å of the defect's axis, or else only where no other was found. A landing is the lowest such one that an atom dropped from that side relaxed into, which can lie within the sheet, or at which the proposed paths stopped at over 2.1 Å from the middle on that side, if the way from there has the same top. A barrier is the path's top over that landing, so it leaves out the energy to get away again afterwards. The binding energy is the free atom's and the empty sheet's, less that of the deepest minimum that counts, which needn't lie on the path. A height is over the sheet's middle plane, as that lies about the atom. The solid metal is bcc Cs.", "empty_sheet": {"cell": "Nb16S30", "unstrained_lattice_constant_A": 3.332, "faces_are_alike": true, "widest_straight_channel_radius_to_the_nuclei_A": 1.89, "cell_moment_muB": {"rev-vdW-DF2": 0.0, "r²SCAN+rVV10": 1.86, "RPBE": 0.59}, "work_function_of_the_upper_face_eV": 6.1, "about": "This is the lowest form that was found from starts near the plain cut. One whose atoms have hopped to other sites could be lower.", "largest_move_as_the_opening_relaxed_A": 0.08}, "free_atom_moment_muB": {"rev-vdW-DF2": 1.0, "r²SCAN+rVV10": 1.0, "RPBE": 1.0}, "energies": {"barrier_from_above_eV": {"rev-vdW-DF2": 4.72, "r²SCAN+rVV10": 4.91, "RPBE": 5.05}, "binding_energy_eV": {"rev-vdW-DF2": 3.57, "r²SCAN+rVV10": 3.85, "RPBE": 3.09}, "top_over_the_free_atom_eV": {"rev-vdW-DF2": 1.16, "r²SCAN+rVV10": 1.06, "RPBE": 1.95}, "deepest_minimum_over_the_solid_metal_eV": {"rev-vdW-DF2": -2.85}, "top_over_the_solid_metal_eV": {"rev-vdW-DF2": 1.88}, "deepest_minimum_over_an_adatom_on_the_perfect_sheet_eV": {"rev-vdW-DF2": 0.21, "r²SCAN+rVV10": 0.02, "RPBE": 0.21}, "top_over_an_adatom_on_the_perfect_sheet_eV": {"rev-vdW-DF2": 4.93, "r²SCAN+rVV10": 4.93, "RPBE": 5.26}}, "agreement": {"barrier_from_above": "The 3 functionals span 0.33 eV (7% of rev-vdW-DF2's value), and agree on the sign.", "binding_energy": "The 3 functionals span 0.76 eV (21% of rev-vdW-DF2's value), and agree on the sign.", "top_over_the_free_atom": "The 3 functionals span 0.89 eV (77% of rev-vdW-DF2's value), and agree on the sign."}, "rates": {"about": "log₁₀ of the passages a second of an atom at the upper landing, by Arrhenius's law with an assumed, and not calculated, attempt frequency of 10¹³ per second. It leaves out getting away on the far side, and the atom's leaving by easier ways.", "at_100_C": {"rev-vdW-DF2": -50.7, "r²SCAN+rVV10": -53.3, "RPBE": -55.2, "spread_in_decades": 4.5}, "at_400_C": {"rev-vdW-DF2": -22.3, "r²SCAN+rVV10": -23.8, "RPBE": -24.8, "spread_in_decades": 2.5}}, "landing_from_above": {"height_A": 3.66, "nearest_neighbours_A": {"S": [3.82, 3.83, 3.83, 3.85, 3.85, 3.86], "Nb": [4.14, 4.15, 4.16]}, "guest_hirshfeld_moment_muB": 0.0, "guest_bader_charge_e": 0.87, "largest_move_of_a_sheet_atom_A": 0.07, "cell_moment_muB": {"rev-vdW-DF2": 0.0, "r²SCAN+rVV10": 1.25, "RPBE": 0.0}, "work_function_of_the_upper_face_eV": 4.69}, "top_of_the_path": {"height_A": 0.06, "nearest_neighbours_A": {"Nb": [2.91, 2.98, 3.55, 3.81, 3.88], "S": [3.13, 3.25, 3.32, 3.42, 3.6, 3.63, 3.67]}, "guest_hirshfeld_moment_muB": 0.0, "guest_bader_charge_e": 0.65, "sheet_bonds_opened": ["Nb–S from 2.43 to 4.06 Å", "Nb–S from 2.54 to 4.55 Å"], "sheet_bonds_made": ["Nb–S from 4.16 to 2.39 Å"], "largest_move_of_a_sheet_atom_A": 2.29, "cell_moment_muB": {"rev-vdW-DF2": 0.0, "r²SCAN+rVV10": 0.22, "RPBE": 0.0}, "work_function_of_the_upper_face_eV": 5.56, "energy_of_bending_the_sheet_alone_eV": 3.01}, "lower_minimum_with_an_atom_of_the_sheet_out_of_its_place": {"under_the_deepest_that_counts_eV": 0.32, "height_A": 4.11, "from_the_axis_A": 1.32, "nearest_neighbours_A": {"S": [3.31, 3.37, 3.4]}, "sheet_bonds_opened": ["Nb–S from 2.54 to 5.27 Å", "Nb–S from 2.49 to 4.07 Å"], "sheet_bonds_made": ["Nb–S from 5.22 to 2.39 Å", "Nb–S from 4.09 to 2.40 Å"]}, "path": {"about": "From above to below, in rev-vdW-DF2, without the finer mesh. Energies count from the landing from above, and the images' include the smearing's entropy.", "steps": [{"minimum_eV": 0.0, "height_A": 3.66, "nearest_neighbours_A": {"S": [3.82, 3.83, 3.83, 3.85, 3.85, 3.86], "Nb": [4.14, 4.15, 4.16]}}, {"hop": "climbed", "top_eV": 4.74, "images_height_A": [3.66, 3.67, 3.55, 0.06, -2.66, -3.56, -2.75, -3.7, -3.66], "images_eV": [0.0, 1.61, 2.07, 4.78, 2.64, 1.6, -0.14, 0.04, 0.01], "images_cell_moment_muB": [0, 0, 0, 0, 0, 0, 0, 0, 0], "its_dips_relaxed": [{"minimum_eV": -0.17, "height_A": -2.74, "nearest_neighbours_A": {"S": [3.63, 3.67, 3.74], "Nb": [4.09, 4.1]}}]}, {"minimum_eV": 0.0, "height_A": -3.66, "nearest_neighbours_A": {"S": [3.82, 3.83, 3.83, 3.85, 3.85, 3.86], "Nb": [4.14, 4.15, 4.16]}}], "crosses_this_far_from_the_axis_A": 0.3, "higher_paths_tops_eV": [5.15, 5.62]}, "structures": {"about": "Cartesian positions in Å, from rev-vdW-DF2, of the guest and of 24 of the sheet's atoms about its way.", "cell": [[13.329, 0.0, 0.0], [-6.664, 11.543, 0.0], [0.0, 0.0, 17.0]], "empty": ["Nb -1.64 0.95 0.00", "Nb -3.34 3.89 0.00", "S -1.66 2.81 1.55", "S -1.66 2.81 -1.55", "Nb 1.71 -4.84 0.00", "Nb 0.00 -1.89 0.00", "S 1.60 -2.84 1.55", "S 1.60 -2.84 -1.55", "Nb 1.64 0.94 0.00", "S 3.26 0.03 1.55", "S 3.26 0.03 -1.55", "Nb -0.01 3.82 0.00", "S 1.65 2.81 1.55", "S 1.65 2.81 -1.55", "Nb 3.32 -1.92 0.00", "Nb 5.05 0.94 0.00", "Nb 3.34 3.89 0.00", "Nb -5.04 0.94 0.00", "S -3.26 0.03 1.55", "S -3.26 0.03 -1.55", "Nb -1.69 -4.84 0.00", "Nb -3.31 -1.91 0.00", "S -1.61 -2.84 1.55", "S -1.61 -2.84 -1.55"], "landing_from_above": ["Cs -0.02 0.02 3.63", "Nb -1.64 0.94 -0.07", "Nb -3.34 3.89 0.02", "S -1.63 2.78 1.54", "S -1.68 2.84 -1.57", "Nb 1.71 -4.84 0.02", "Nb 0.00 -1.89 -0.07", "S 1.59 -2.80 1.54", "S 1.62 -2.87 -1.57", "Nb 1.64 0.94 -0.07", "S 3.22 0.02 1.54", "S 3.29 0.03 -1.57", "Nb 0.00 3.82 -0.02", "S 1.63 2.78 1.54", "S 1.67 2.84 -1.57", "Nb 3.32 -1.92 -0.02", "Nb 5.05 0.94 0.02", "Nb 3.34 3.89 0.02", "Nb -5.04 0.95 0.02", "S -3.23 0.03 1.54", "S -3.30 0.03 -1.57", "Nb -1.70 -4.83 0.02", "Nb -3.31 -1.91 -0.02", "S -1.59 -2.80 1.54", "S -1.62 -2.87 -1.57"], "top_of_the_path": ["Cs 0.22 0.20 0.18", "Nb -2.26 1.37 -0.79", "Nb -3.41 3.87 -0.23", "S -1.62 2.79 1.15", "S -1.65 3.22 -2.06", "Nb 1.66 -4.89 0.12", "Nb -0.03 -2.71 0.81", "S 1.80 -3.33 2.15", "S 1.62 -2.68 -1.03", "Nb 3.39 1.15 1.45", "S 3.08 -0.66 2.81", "S 3.23 0.04 -0.66", "Nb 0.03 3.97 -0.28", "S 1.71 2.79 1.45", "S 1.61 2.90 -1.75", "Nb 3.34 -2.06 0.67", "Nb 5.26 1.27 -0.67", "Nb 3.24 3.97 -0.30", "Nb -5.04 1.05 -0.32", "S -3.26 0.13 1.22", "S -3.46 -0.25 -1.96", "Nb -1.66 -4.85 0.03", "Nb -3.45 -1.94 -0.06", "S -2.09 -2.96 1.84", "S -1.46 -2.71 -1.29"]}, "run_times": ["relaxation with rev-vdW-DF2 in our DFT code (3 atoms): 11 s on 8 vCPUs (AMD EPYC).", "starting structures, relaxed by the learned potential PET-MAD-S 1.6 (46 atoms): 42 s on 4 vCPUs (AMD EPYC).", "rev-vdW-DF2 relaxations in our DFT code, with searches for lower electronic states, 21 runs (46 to 47 atoms): 75 to 300 s each on 16 vCPUs (AMD EPYC, AMD EPYC 9755, Intel Xeon).", "a search for resting places and paths, by the learned potential PET-MAD-S 1.6 (47 atoms): 817 s on 8 vCPUs (AMD EPYC).", "rev-vdW-DF2 climbing elastic band in our DFT code, with a search for lower electronic states at its top, 3 runs (47 atoms): 327 to 781 s each on 16 vCPUs (AMD EPYC, Intel Xeon).", "single points in our DFT code, with searches for lower electronic states, by rev-vdW-DF2, r²SCAN+rVV10, RPBE, 4 runs (1 to 47 atoms): 29 to 1,640 s each on 16 vCPUs (AMD EPYC, AMD EPYC 9755, Intel Xeon, Intel Xeon 6975P-C).", "single points in our DFT code, with searches for lower electronic states, by rev-vdW-DF2 (46 atoms): 63 s on 16 vCPUs (AMD EPYC).", "rev-vdW-DF2 relaxation of the solid metal in our DFT code (1 atoms): 21 s on 8 vCPUs (AMD EPYC)."]}